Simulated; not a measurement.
{"formula": "C11H18Cl3N3O3", "space_group": "Pc", "property": "effective masses", "method": {"name": "r²SCAN+rVV10 without spin–orbit coupling or phonons, as the bare bands' conductivity masses, averaged over each edge's carriers at 300 K", "program": "The DFT code and BoltzTraP2 26.3.1"}, "notes": ["A carrier's mass is the harmonic mean over directions.", "The distance to the next band is the least at one k-point, among the states within 0.1 eV of the edge.", "A density-of-states mass gives the effective density of states at 300 K, and can lie under the conductivity mass where a band isn't parabolic.", "Values are capped at 50 mₑ. A heavier mass is only rough, and the interpolation's noise can make it far too light.", "The remaining notes are on the crystal's structure and ground state.", "In a crystal of molecules, the gap in r²SCAN+rVV10 was typically 35 to 45% narrower than by G₀W₀ in our tests."], "values": {"electron_mass_mₑ": 13, "electron_masses_by_direction_mₑ": {"along a": 5.3, "along b": 36, "normal to the ab plane": "over 50"}, "electron_density_of_states_mass_mₑ": 9.6, "effective_density_of_conduction_states_at_300_K_per_cm3": 7.5e+20, "conduction_bottom_at": "Γ", "distance_to_the_next_conduction_band_eV": 0.0, "hole_mass_mₑ": 12, "hole_masses_by_direction_mₑ": {"along a": 5.3, "along b": 33, "normal to the ab plane": 38}, "hole_density_of_states_mass_mₑ": 12, "effective_density_of_valence_states_at_300_K_per_cm3": 1e+21, "valence_top_at": "Γ", "distance_to_the_next_valence_band_eV": 0.0}, "structure": {"cell": {"a": 7.76, "b": 11.132, "c": 9.4, "beta": 115.07}, "sites": [["C", "2a", 0, 0.0082, 0], ["C", "2a", 0.0318, 0.4805, 0.6049], ["C", "2a", 0.1983, 0.0329, 0.6074], ["C", "2a", 0.4219, 0.292, 0.6047], ["C", "2a", 0.5185, 0.3538, 0.0305], ["C", "2a", 0.5154, 0.073, 0.6241], ["C", "2a", 0.5289, 0.3683, 0.8737], ["C", "2a", 0.5198, 0.2069, 0.4084], ["C", "2a", 0.5544, 0.2002, 0.5804], ["C", "2a", 0.763, 0.2259, 0.691], ["C", "2a", 0.9418, 0.3586, 0.597], ["H", "2a", -0.0057, 0.051, 0.8941], ["H", "2a", 0.1819, 0.4675, 0.6341], ["H", "2a", 0.2762, 0.0024, 0.4295], ["H", "2a", 0.2751, 0.2754, 0.5212], ["H", "2a", 0.3471, 0.2277, 0.7825], ["H", "2a", 0.3705, 0.1898, 0.3313], ["H", "2a", 0.4607, 0.3817, 0.5815], ["H", "2a", 0.5426, 0.4399, 0.0902], ["H", "2a", 0.5519, 0.0687, 0.7498], ["H", "2a", 0.5551, 0.2962, 0.3802], ["H", "2a", 0.6053, 0.009, 0.5983], ["H", "2a", 0.6069, 0.1414, 0.3817], ["H", "2a", 0.629, 0.2918, 0.1045], ["H", "2a", 0.7813, 0.2182, 0.8125], ["H", "2a", 0.8096, 0.4121, 0.7335], ["H", "2a", 0.8543, 0.1592, 0.6716], ["H", "2a", 0.9068, 0.0701, 0.4706], ["H", "2a", 0.9635, 0.4772, -0.0095], ["O", "2a", 0.2385, 0.0653, 0.744], ["O", "2a", 0.6327, 0.4471, 0.8596], ["O", "2a", 0.9743, 0.2792, 0.5202], ["N", "2a", 0.3198, 0.0343, 0.5413], ["N", "2a", 0.4271, 0.291, 0.7606], ["N", "2a", 0.832, 0.3429, 0.6734], ["Cl", "2a", 0.295, 0.2962, 0.0153], ["Cl", "2a", 0.9188, 0.1146, 0.101], ["Cl", "2a", 1.0157, 0.4166, 0.2451]], "relaxed_in": "r²SCAN+rVV10", "starting_structure": "a measured one from the Crystallography Open Database"}, "ground_state": {"method": "r²SCAN+rVV10", "program": "dft", "energy_above_hull_meV_per_atom": 241, "magnetic_order": "none"}, "notes_on_the_results": {"notes": ["Electrons, whose edge lies at Γ: 5.34 mₑ along a, 35.7 along b and 63 normal to the ab plane, with a harmonic mean of 13.0. Their density-of-states mass, with all bands and valleys, is 9.64 mₑ. At the edge's own wavevector, the next band lies 0.04 eV higher. Among the states within 0.1 eV of the edge, that vertical distance falls to zero.", "The remaining notes are on the crystal's structure and ground state.", "Its volume ends 5% smaller than in the measured structure from which it began. The calculation leaves out thermal and zero-point expansion."], "on_the_method": {"known_error": "We have no test on crystals of molecules or on bands as narrow as its electrons' and holes', whose masses depend strongly on the functional, and whose real carriers often hop as small polarons."}}, "run_times": {"this_property": ["r²SCAN+rVV10 single point with band energies, 4 runs (76 atoms, 20 k-points): from 25 s (bands at 32 k-points) to 4.5 min (bands at 320 k-points) on 16 vCPUs, summing to 12 min.", "BoltzTraP2, band interpolation and Boltzmann transport (76 atoms, 11 bands, 163 irreducible k-points): 3 s on 4 vCPUs (Intel Xeon).", "Together these used 3.3 vCPU-hours."]}}